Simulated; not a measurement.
{"formula": "Y2Pt3Al4Si", "space_group": "P-4m2", "property": "optical response and colour of a metal", "method": {"name": "r²SCAN", "program": "dft", "known_error": "In our tests on 21 metals, its reflectance near 633 nm missed the measured one by 4 percentage points in the median, but by 19 to 28 in copper, TiN and AuAl₂, and in an earlier test by 38 in VN."}, "notes": ["The spectrum is that of independent particles, without local fields or spin–orbit coupling. The free electrons' damping isn't calculated, but taken as 0.1 eV. The transitions between bands are smeared by 0.1 eV, and their lifetimes, which would smooth peaks and dips, are left out.", "A reflectance is a flat surface's at normal incidence, and the colour is that of its mirror reflection in daylight. They and ε are means over polarisations. The film is free-standing and has that mean ε, and the sunlight is AM1.5G. The sphere is far smaller than the wavelength, and a value for a range is a mean over photon energy.", "The lowest plasmon is taken as the first energy at which ε₁ rises through zero with an ε₂ under 2, or under 5 if that zero is sharp. The strongest peak of energy loss can lie far higher. Over 8 eV ε₁ often grazes zero, so the plasmon can be many eV wide, and another zero could have counted. Its energy hasn't been tested against measurement."], "structure": {"cell": {"a": 4.154, "c": 10.542}, "sites": [["Y", "2g", 0, 0.5, 0.2491], ["Pt", "1a", 0, 0, 0], ["Pt", "2g", 0, 0.5, 0.634], ["Al", "1c", 0.5, 0.5, 0.5], ["Al", "1d", 0, 0, 0.5], ["Al", "2g", 0, 0.5, 0.8633], ["Si", "1b", 0.5, 0.5, 0]], "relaxed_in": "r²SCAN", "starting_structure": "a calculated one from the Alexandria database"}, "values": {"unscreened_plasma_energy_of_free_electrons_eV": 4.74, "least_unscreened_plasma_energy_over_polarisations_eV": 2.54, "polarisation_of_plasmon_and_onset": "across c", "lowest_plasmon_eV": 16.13, "interband_onset_eV": null, "reflectance_percent": {"450 nm": 47, "550 nm": 55, "633 nm": 56, "650 nm": 56}, "permittivity_at_633_nm": {"ε1": -3.7, "ε2": 17}, "interband_ε2": {"0.5 eV": 53, "0.75 eV": 43, "1 eV": 39, "1.25 eV": 25, "1.5 eV": 16, "2 eV": 16, "3 eV": 10, "5 eV": 8.5}, "plasmonic_quality_−ε1/ε2_at_633_nm": 0.22, "colour_CIELAB": {"L*": 79, "a*": -1, "b*": 7, "C*": 7}, "sunlight_absorbed_by_an_opaque_piece_percent": 38, "daylight_through_a_10_nm_film_percent": 29, "width_of_hyperbolic_range_eV": 0.0, "absorption_of_a_small_sphere_in_water_um2_per_um3": {"400 to 700 nm": 20, "700 to 1350 nm": 5.6}, "mean_interband_ε2_from_800_to_2500_nm": 34}, "ground_state": {"method": "r²SCAN", "program": "dft", "energy_above_hull_meV_per_atom": 96, "magnetic_order": "none"}, "notes_on_the_results": {"notes": ["The free electrons' plasma energy is 4.74 eV (5.5 across c and 2.5 along c). The plasmon is given for light polarised across c, where the crystal conducts best. That polarisation's ε₁ first rises through zero at 4.72 eV, but with an ε₂ of 7.5 that is too damped to count as a plasmon. The lowest zero that is sharp, or has little loss, is the plasmon at 16.13 eV.", "For light polarised across c, the ε₂ of the transitions between bands is already over 1 at 0.3 eV, the lowest energy that is looked at, so no onset is given. A clear window, in which it stays under 1 just above the plasmon, is looked for only where the plasmon lies under 5 eV.", "The absorption of a small sphere of it in water has no strong, clear peak between 0.5 and 5 eV, but rises to 57 μm² per μm³ by 5 eV. The sphere's plasmon needs ε₁ near −3.5 and a small ε₂.", "From 3.14 eV to 4.21 eV, ε₁ is negative for one polarisation and positive for another, and that is the widest of several such stretches. But to count as hyperbolic it has to be larger in size than ε₂ in both, and no such range is 0.05 eV wide. Within that stretch it comes nearest at 3.71 eV, where ε is −1.2 + 9.3i across c and 1.6 + 12i along c."]}, "run_times": {"this_property": ["r²SCAN single point with independent-particle optics (10 atoms, 324 k-points, 162-point k-mesh for the optics, 128 bands, k·p interpolation between the k-points): 2.0 min on 4 vCPUs (Intel Xeon)."]}}